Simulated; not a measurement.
{"formula": "Ag2MgF4", "space_group": "I4/mmm", "property": "Bader charges", "method": {"name": "r²SCAN, with Bader's analysis of the density", "program": "our DFT code", "known_error": "In our tests on over 100 crystals, our DFT code's and VASP's mean charges of an element differed by 0.01 e in the median, and by about 0.3 e at most, in perchlorates, where our DFT code's match a calculation with all the electrons."}, "notes": ["A Bader charge is not an oxidation state: in a salt it's usually smaller, and in an alloy it also counts how the atoms share the space.", "Our own script averages the atoms' charges, and gives any maximum of the density on a bond between two like atoms of a non-metal or metalloid to those atoms.", "The remaining notes are on the crystal's structure and ground state.", "r²SCAN puts Cu's and Ag's filled d levels too high, so such a compound's gap is typically 1 to 2 eV too narrow, and can close."], "structure": {"cell": {"a": 3.872, "c": 12.28}, "sites": [["Ag", "4e", 0, 0, 0.3482], ["Mg", "2a", 0, 0, 0], ["F", "4c", 0, 0.5, 0], ["F", "4e", 0, 0, 0.1616]], "relaxed_in": "r²SCAN", "starting_structure": "a calculated one from the Alexandria database"}, "values": {"mean_charges_e": {"Ag": 0.79, "Mg": 1.79, "F": -0.84}, "mean_basin_volumes_Å3": {"Ag": 18.9, "Mg": 4.2, "F": 12.5}}, "ground_state": {"method": "r²SCAN", "program": "our DFT code", "energy_above_hull_meV_per_atom": 37, "magnetic_order": "none"}, "run_times": {"this_property": ["Our DFT code, r²SCAN single point with Bader charges (7 atoms, 400 k-points): 5 s on 4 vCPUs (AMD EPYC)."]}}